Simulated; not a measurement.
{"formula": "BaSi4O9", "space_group": "P-6c2", "property": "surface energy and band edges", "of": {"face": "(1 0 -1 1)", "terminations": ["O, with 2 O at 0.27 Å beneath it as cut", "BaO2, with O at 0.22 Å beneath it as cut"]}, "method": {"name": "r²SCAN on a slab", "program": "dft"}, "notes": ["The cut breaks 12.6 Ba–O (2.77 to 3.28 Å) and 7.0 Si–O (1.60 to 1.78 Å) bonds per nm², for the two new faces together.", "The slab's two sides differ, so its energy and stress are their means, and any pair of numbers is in the order of the terminations.", "The slab is bare and stoichiometric. A learned potential (PET-OMat) chose its cut.", "The remaining notes are on the crystal's structure and ground state.", "The gap in r²SCAN is typically 20 to 30% too narrow, by our tests."], "caution": "Some of these results are doubtful; see the notes after them.", "structure": {"cell": {"a": 6.511, "c": 9.376}, "sites": [["Ba", "2a", 0, 0, 0], ["Si", "2c", "1/3", "2/3", 0], ["Si", "6k", 0.4544, 0.0328, 0.25], ["O", "6k", 0.4024, 0.2567, 0.25], ["O", "12l", 0.1103, 0.4395, 0.107]], "relaxed_in": "r²SCAN", "starting_structure": "a calculated one from the Materials Project", "slab": {"atoms": 140, "thickness_A": 24.2, "surface_cell": {"a": 6.51, "b": 11.42, "gamma": 73.4}}}, "values": {"mean_surface_energy_J_per_m2": null, "ionisation_energy_eV": null, "electron_affinity_eV": null}, "ground_state": {"method": "r²SCAN", "program": "dft", "energy_above_hull_meV_per_atom": 9, "magnetic_order": "none"}, "notes_on_the_results": {"notes": ["As cut, the slab has an electric field inside, from a polar cut or from charge that passes between its sides, and it wasn't relaxed. Another termination of this face needn't have one. Such a field tilts a slab's levels, and makes its energy depend on its thickness. So its figures are unreliable, and none is given as a value."], "on_the_method": {"known_error": "None applies, since it gives no value."}}, "run_times": {"this_property": ["The learned potential PET-OMat, first guess at the structure, which DFT may not use (28 atoms): 9 s on 4 vCPUs (Intel Xeon).", "The learned potential PET-OMat, screening and relaxations of candidate slabs, 6 runs: from 2.4 min (at most 128 atoms, 1 face) to 15 min (at most 128 atoms, 9 faces) on 16 vCPUs, summing to 36 min.", "r²SCAN relaxation in a fixed cell, 2 runs (4 k-points, cell with vacuum): 13 min (112 atoms, 7 steps) and 83 min (168 atoms, 13 steps) on 16 vCPUs.", "r²SCAN single point, 14 runs: from 14 s (56 atoms, 24 k-points) to 16 min (140 atoms, 36 k-points, cell with vacuum) on 16 vCPUs, summing to 51 min.", "r²SCAN single point, 4 runs (28 atoms): from 18 s (36 k-points) to 41 s (56 k-points) on 4 vCPUs, summing to 2.0 min.", "r²SCAN single point, 4 runs (cell with vacuum): from 5.7 min (140 atoms, 8 k-points) to 16 min (168 atoms, 45 k-points) on 32 vCPUs, summing to 49 min.", "r²SCAN single point with band energies (168 atoms, 4 k-points, bands at 12 k-points, cell with vacuum): 20 min on 16 vCPUs (AMD EPYC).", "r²SCAN single point with band energies, 2 runs (28 atoms, bands at 1 k-point): 15 s (18 k-points) and 20 s (48 k-points) on 4 vCPUs (Intel Xeon).", "HSE06 single point with band energies (28 atoms, 18 k-points, bands at 1 k-point): 50 s on 16 vCPUs (AMD EPYC).", "HSE06 single point (112 atoms, 4 k-points, cell with vacuum): 44 min on 32 vCPUs (AMD EPYC).", "Together these used 104 vCPU-hours.", "These runs were for 6 cuts of its faces together."]}}